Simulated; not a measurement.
{"formula": "BaAgAs", "space_group": "P6_3/mmc", "property": "pair of antisites", "of": {"defect": "Ag and As on each other's sites", "charge": 0}, "method": {"name": "r²SCAN+rVV10 supercell, relaxed in a fixed cell", "program": "dft", "known_error": "It wasn't checked against measurement; in our tests larger cells changed it by up to 0.52 eV, and may change it by more where the two atoms aren't neighbours or leave their sites."}, "notes": ["Two nearby atoms of unlike elements, from among Ag, As and Ba, were exchanged in a supercell of 60 atoms that repeats every 12.0 Å, and all atoms were relaxed in the fixed cell.", "Only the neutral defect was calculated, though in a crystal with a gap a charged one may cost less."], "caution": "The crystal's structure or ground state is in some doubt; see the notes after the results.", "values": {"energy_to_exchange_two_nearby_atoms_eV": 2.19}, "structure": {"cell": {"a": 4.607, "c": 8.91}, "sites": [["Ba", "2a", 0, 0, 0], ["Ag", "2c", "1/3", "2/3", 0.25], ["As", "2d", "1/3", "2/3", 0.75]], "relaxed_in": "r²SCAN+rVV10", "starting_structure": "a measured one from the Crystallography Open Database"}, "ground_state": {"method": "r²SCAN+rVV10", "program": "dft", "energy_above_hull_meV_per_atom": 0, "magnetic_order": "none"}, "notes_on_the_results": {"notes": ["The cheapest pair that stays exchanged is Ag–As (2.66 Å), whose exchange takes 2.19 eV.", "The mean distance to the atoms that were nearest to each site goes from 2.66 to 2.77 Å with As on Ag's site (2 As and 1 Ag, which end at 2.48 to 3.19 Å) and from 2.66 to 2.72 Å with Ag on As's site (1 As and 2 Ag). Those atoms are each site's nearest before the swap, and needn't be so afterwards.", "The crystal's gap in r²SCAN+rVV10 is 0.39 eV, and the swap leaves no level deep in it, and no free electrons or holes.", "A learned potential (PET-OMat) gave DFT its first guesses, and found no other low minimum by pushing the atoms around this pair, leaving aside any in which it goes back. Also relaxed: Ag–Ba (5.77 Å), 1.83 eV higher. Ag–Ba (3.47 Å) and As–Ba (3.47 Å) don't count, since on relaxing one of the two atoms goes back to its own site. A further pair was relaxed only with that potential, which puts As–Ba (5.77 Å) higher, though it can misrank them.", "The remaining notes are on the crystal's structure and ground state.", "In r²SCAN+rVV10, a gap as narrow as this crystal's is often half the real one, or less."]}, "run_times": {"this_property": ["The learned potential PET-OMat, relaxations of a supercell with an antisite pair, 2 runs (60 atoms): 39 s (2 defect positions) and 68 s (3 defect positions) on 16 vCPUs.", "r²SCAN+rVV10 relaxation in a fixed cell, 7 runs (60 atoms, 9 k-points): from 40 s (4 steps) to 5.2 min (28 steps) on 16 vCPUs (AMD EPYC), summing to 13 min.", "r²SCAN+rVV10 single point, 12 runs (60 atoms): from 56 s (9 k-points, spin-polarised) to 2.6 min (36 k-points) on 16 vCPUs (AMD EPYC), summing to 17 min.", "r²SCAN+rVV10 single point, 2 runs (6 atoms): 8 s (90 k-points) and 16 s (360 k-points) on 4 vCPUs (AMD EPYC).", "Together these used 8.6 vCPU-hours.", "Its runs, timed or not, include those on the perfect crystal."]}}